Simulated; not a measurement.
{"formula": "Ag2CdZn3Ga2S8", "space_group": "P1", "property": "point defect", "of": {"defect": "In on Cd's site"}, "method": {"name": "r²SCAN supercell at one k-point, searched from several starting structures in PBEsol, corrected for its size, and set against HSE06's band edges", "program": "VASP 6.6.1, with our DFT code for the band edges and the permittivity, and pydefect 0.10.1 for the correction", "known_error": "Twenty donors' levels were 0.15 eV from measured ones on average, but the seven deeper than 0.1 eV were 0.4 off and the worst 1.4; formation energies were 0.5 eV off for Schottky and Frenkel pairs, nearly all in halides, and a like calculation of neutral oxygen vacancies was 0.8 eV off."}, "notes": ["Charges from +1 to −1 were calculated, in a supercell of 64 atoms whose images lie 12.2 Å apart. There, at one mean-value k-point, away from Γ, VASP relaxed nine defect structures with PBEsol, and then, with r²SCAN, the best at each charge that the defect held. A relaxation stops, often at its first step in the second functional, once it is predicted to gain under 4 meV more in the first or 8 meV in the second, and that gain is counted. One that runs out of steps may have up to 50 meV left. The size correction (after Kumagai and Oba) uses a static permittivity of 8.6 to 9.0 by axis.", "The remaining notes are on the crystal's structure and ground state.", "r²SCAN puts Cu's and Ag's filled d levels too high, so such a compound's gap is typically 0.6 to 1.1 eV too narrow, and can close."], "caution": "Some of these results are doubtful; see the notes after them.", "structure": {"cell": {"a": 6.421, "b": 6.683, "c": 7.917, "alpha": 90.15, "beta": 90.03, "gamma": 89.86}, "sites": [["Ag", "1a", 0, 0, 0], ["Ag", "1a", 0.4882, 0.3203, 0.515], ["Cd", "1a", 0.9903, 0.4999, 0.2605], ["Zn", "1a", 0.4889, 0.8412, 0.2557], ["Zn", "1a", 0.4868, 0.833, 0.7584], ["Zn", "1a", 0.9888, 0.4995, 0.7581], ["Ga", "1a", 0.4896, 0.3445, 1.0032], ["Ga", "1a", 0.985, 0.9879, 0.5137], ["S", "1a", 0.3424, 0.9647, 0.5087], ["S", "1a", 0.3532, 0.5067, 0.775], ["S", "1a", 0.3851, 0.5047, 0.2431], ["S", "1a", 0.3915, 0.0129, 0.0058], ["S", "1a", 0.8438, 0.3524, 0.9934], ["S", "1a", 0.8523, 0.8547, 0.2726], ["S", "1a", 0.8528, 0.823, 0.7412], ["S", "1a", 0.8839, 0.3138, 0.5241]], "relaxed_in": "r²SCAN", "starting_structure": "a calculated one from the Materials Project"}, "values": {"host_band_gap_eV": 2.66, "stable_charges": null, "transition_levels": [{"charges": "+1/0", "above_valence_band_eV": null, "below_conduction_band_eV": null}, {"charges": "0/-1", "above_valence_band_eV": null, "below_conduction_band_eV": null}], "formation_energy_with_fermi_level_at_valence_band_top_eV": {"+1": -1.15, "0": null, "-1": 3.78}, "formation_energy_with_fermi_level_in_mid_gap_eV": null, "growth_for_these_energies": {"favours_the_defect": "most", "chemical_potentials_from_elements_at_0_K_eV": {"In": -0.89, "Cd": -0.85}, "in_equilibrium_with": ["the phases into which the crystal would decompose, in its place", "elemental Ag", "solid ZnS from the Materials Project", "solid AgGaS₂ from the Materials Project", "solid CdGa₂S₄ from the Materials Project", "solid CdIn₂S₄ from the Materials Project"]}, "unpaired_electrons": {"+1": 0, "0": 1, "-1": 0}}, "ground_state": {"method": "r²SCAN", "program": "our DFT code", "energy_above_hull_meV_per_atom": 8, "magnetic_order": "none"}, "notes_on_the_results": {"notes": ["Aligned by the mean electrostatic potential, HSE06's valence-band top lies 0.47 eV below r²SCAN's, and its conduction-band bottom 0.21 eV above r²SCAN's, whose gap is 1.99 eV with the supercell's settings. Unless it is said below, a deep level stays put while those edges move, so its depth changes by that edge's shift.", "The charges' crossing (+1/−1) lies 2.46 eV above the valence-band top.", "At a charge of +1, it has 4 S at 2.49 Å, where Cd had 4 S at 2.51 to 2.54 Å. At a charge of −1, it has 4 S at 2.73 to 3.01 Å, where Cd had 4 S at 2.51 to 2.54 Å, and lies 0.4 Å off the site, and one S atom has moved 0.9 Å away from the defect's site. At a charge of 0 the defect has the localised electron. 39% of its orbital is on one In, with 47% in all on four S nearby. The In's 4 bonds to S, of 2.49 Å, lengthen by between 0.15 and 0.18 Å.", "These energies put the crystal 8 meV per atom above its competing phases of other formulas, which is within the functional's error, so it is taken as level with them, which narrows the chemical potentials' range or fixes them.", "The following capture's numbers are only for information, and aren't settled, since the energy of one of its two charges isn't. At a charge of 0 the defect can capture a hole from the valence-band top, which frees 2.27 eV. The atoms then move, by 2.7 amu^½ Å in mass-weighted distance, and give 0.68 eV to phonons, so the emission peaks at 1.59 eV. Of that relaxation, 0.11 eV is the correction for the cell's size, mostly for the ions' polarisation beyond it. The motion and its forces are only those within the cell. By the forces that set off that motion, the phonons' mean energy is 32 meV, and so the Huang–Rhys factor is 21. That makes the band 0.35 eV wide at half its height in the cold, and 0.47 eV at 300 K. The two states' parabolas cross 0.93 eV up, which is the classical barrier to capture without light. Any error in HSE06's gap passes into these energies.", "At a charge of 0 the electron is loosely trapped. In our tests such ones came out up to 1.1 eV deeper than in HSE06, so that charge's energy and levels aren't settled. That charge may be the lowest in mid-gap, so the energy there isn't settled.", "These numbers aren't settled, and are only for information. The charges that came out stable are +1, 0 and −1. With the Fermi level at the valence-band top, the formation energy came out at 1.12 eV at a charge of 0. A localised carrier's energy is from an orbital of the distorted cell without it, and moves with its band edge from r²SCAN to HSE06. Counted from the valence-band top, the runs put the level (+1/0) at 2.27 eV and the level (0/−1) at 2.66 eV. In mid-gap the formation energy came out at 0.18 eV.", "With the Fermi level less than 1.15 eV above the valence-band top its energy is below zero, so it would form until it had pushed the Fermi level back.", "Only the nearest neighbours are listed, so longer bonds may be left out. HSE06 often makes so wide a gap too narrow, by a few tenths of an eV or, in the widest, by over 2 eV, so levels may lie further from one edge or both than is given, and one just inside the true gap may be missed. The edges' error also passes into the formation energies of charged states, and of those with a shallow or localised carrier."]}, "run_times": {"this_property": ["Our DFT code, r²SCAN single point (16 atoms, 36 k-points): 23 s on 4 vCPUs (AMD EPYC).", "Our DFT code, HSE06 single point with band energies (16 atoms, 36 k-points, bands at 1 k-point): 5.1 min on 16 vCPUs (AMD EPYC).", "Our DFT code, r²SCAN single point with band energies (16 atoms, 60 k-points, bands at 4 k-points): 17 s on 16 vCPUs (AMD EPYC).", "Our DFT code, r²SCAN DFPT Γ-point phonons, permittivity and Born charges with their ground state (16 atoms, 48 k-points, further k-points of its own for the field's response): 3.4 min on 16 vCPUs (AMD EPYC).", "pydefect, finite-size charge corrections, 14 runs: 2 to 3 s each on 4 vCPUs (AMD EPYC), summing to 35 s.", "Its runs, timed or not, include those on the perfect crystal, and any on an element, but not those behind its hull of competing phases."]}}